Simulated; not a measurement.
{"step": "Ru(CH3CH(CH2)CH3)Cl3* + H* → RuCl3* + CH3CH(CH3)CH3*", "abbreviations": {"CH3CH(CH2)CH3": "isobutyl, C4H9"}, "face": "RuAl(110)", "about": "Part of a network of reactions for the thermal atomic layer deposition of RuAl on itself. The slab was cut from the crystal at rev-vdW-DF2's lattice (a = 2.993 Å), and is 6.3 Å thick, with its lowest 50% of atoms held and Al and Ru outermost. In rev-vdW-DF2 its surface energy is 42% above that of the lowest face that was tried, (100), at chemical potentials midway between those of the film's equilibria with its two neighbouring solids. In rev-vdW-DF2's tests of this slab with Cl, CO and an adatom, a finer k-mesh than the energies' moved an energy of adsorption by up to 0.007 eV (0.4%), a wider cell (where the site was the same) by 0.01 eV (0.6%), and more held layers by 0.05 eV (2.7%), where the percentages are of those energies' mean size. The clean slab has no moment in rev-vdW-DF2, but r²SCAN+rVV10 has a magnetic state that is 1 meV an atom lower, which isn't used.", "method": "Plane-wave PAW DFT in our DFT code. rev-vdW-DF2 made the structures and vibrations, from starts that learned potentials proposed, and r²SCAN+rVV10, optB88-vdW and RPBE are single points on those structures. optB88-vdW is close kin to rev-vdW-DF2, so their agreement shows little, and RPBE has no dispersion, so it binds large fragments too weakly. A star marks what is adsorbed. Each fragment is alone in its cell on a clean face, where a film that grows is crowded and rough. Energies are electronic, with no zero-point energy unless they say so. The slab is Al32Ru32, with its lowest 32 atoms held, in a cell of 1.01 nm² by 25 Å, with a dipole correction. Its k-mesh is 2×2 shifted for structures and 3×3 for energies, which are extrapolated from a Gaussian smearing of 0.2 eV. Each energy had a search for lower electronic states. rev-vdW-DF2's also tested for a magnet, and the other methods have spin only where it found one. Wavenumbers are with the slab held still, so by the reduced mass the stretch of a bond to one of its atoms is too low, by up to about half where that atom is much the lighter. Reactants and products are each at their lowest found, and apart, from runs that aren't among those timed here. Atoms count as bonded within 1.22 times the sum of their covalent radii plus 0.1 Å, and hollows of different stacking aren't told apart.", "search": "The learned potential PET-MAD began 18 scans and 40 guesses with the bonds half made, and refined the lowest, which it also tried at 24 other places. Another learned potential climbed from 32 copies of the lowest tops. DFT tried 4 of the lowest paths, and a lower one may exist. Moves between sites and conformers are taken to be faster than the step. One calculator jumped between all these structures, which is the likely cause of any warning on its trajectory's energy.", "known_errors": ["Against 15 barriers of small molecules on Ru, Rh, Ir and NiAl, derived from measurements (three are those of functionals that match molecular beams, one of them RPBE), the mean absolute error was 0.41 eV (46% of the mean size) in rev-vdW-DF2, 0.50 (55%) in r²SCAN+rVV10, 0.35 (39%) in optB88-vdW and 0.16 (18%) in RPBE. On average rev-vdW-DF2 put the 7 from the gas 0.56 eV (77%) too low, the 5 splittings on the surface 0.29 eV (31%) too low and the 3 recombinations 0.28 eV (22%) too high. In rev-vdW-DF2, 29 differences between them of over 0.2 eV (0.87 on average) were 58% off, and 86% had the right sign. So rev-vdW-DF2 missed our pass mark (0.2 eV and 25%, with differences under 50% off and 85% right in sign). RPBE met it. Trends between faces are barely tested. No measured case had a halogen, a precursor or a large ligand, or was on Mo or a silicide.", "In all 26 whole reactions that were checked against tabulated enthalpies (of metal halides, carbonyls and RuO₄), all four methods put the way from the gaseous precursor to the film too far uphill, by a mean 1.6 to 1.9 eV a molecule (47% to 57% of the mean size). Their spread doesn't show this error, and how it's shared among the steps is unknown.", "A random 162 steps were searched again on PET-MAD alone, about three times as hard and from another seed. In rev-vdW-DF2 its top was over 0.1 eV lower (about 14% of a typical barrier) in 24, and that much higher in 11. Only 10 of the lower ones were converged saddles that lead to the products, and those were at most 0.5 eV lower.", "As a test of the program alone, VASP made r²SCAN+rVV10 single points on the same structures for 1099 steps of smaller fragments without spin. Its barriers differed from our DFT code's by a mean 0.004 eV (0.6% of their mean size), and by at most 0.03."], "outcome": "The top is a saddle that was converged on DFT's forces, with a negative curvature along its mode. DFT relaxations from its two sides gave the structures before and after it. Those could stop at 0.05 eV/Å, so either may be a shelf and no true minimum.", "top_above_the_reactants_eV": {"rev-vdW-DF2": 0.95, "r²SCAN+rVV10": 1.11, "optB88-vdW": 0.88, "RPBE": 0.8, "range": "0.31 eV, 33% of their mean size (0.23 eV without RPBE)"}, "reaction_energy_eV": {"rev-vdW-DF2": 0.53, "r²SCAN+rVV10": 0.72, "optB88-vdW": 0.46, "RPBE": 0.19, "range": "0.53 eV, 112% of their mean size (0.26 eV without RPBE)", "signs": "agree"}, "rates": {"about": "By transition-state theory, at kT/h over the highest in free energy of the top and the two sides, with no tunnelling, diffusion or count of equivalent paths. Where two fragments meet, a constant is per site, and is to be multiplied by both coverages. The adsorbate's atoms vibrate harmonically on a rigid slab, with imaginary modes and those under 50 cm⁻¹ raised to that, which understates the entropy of what is loosely bound.", "°C": [200, 300, 400], "forward": {"rev-vdW-DF2_zero_point_change_to_the_top_eV": 0.03, "rev-vdW-DF2_prefactor_over_the_top_at_300_°C_per_s": "2.8e+13", "log10_rate_constant_per_s": {"rev-vdW-DF2": [2.9, 4.8, 6.1], "r²SCAN+rVV10": [1.3, 3.5, 5.0], "optB88-vdW": [3.7, 5.5, 6.7], "RPBE": [4.5, 6.1, 7.3], "range": [3.2, 2.6, 2.3], "range_without_RPBE": [2.4, 2.0, 1.7]}}, "backward": {"rev-vdW-DF2_zero_point_change_to_the_top_eV": -0.11, "rev-vdW-DF2_prefactor_over_the_top_at_300_°C_per_s": "2.2e+11", "log10_rate_constant_per_s": {"rev-vdW-DF2": [8.1, 8.6, 9.0], "r²SCAN+rVV10": [8.5, 9.0, 9.3], "optB88-vdW": [8.1, 8.6, 9.0], "RPBE": [6.0, 6.9, 7.6], "range": [2.5, 2.1, 1.7], "range_without_RPBE": [0.4, 0.4, 0.3]}}}, "in_rev-vdW-DF2": {"apart": {"Ru(CH3CH(CH2)CH3)Cl3*": "Ru to 1 Al and 2 Ru; C to 1 Ru; H to 1 Ru; Cl to 1 Ru (×3)", "H*": "H to 2 Ru", "RuCl3*": "Ru to 2 Al and 2 Ru; Cl to 1 Ru; Cl to 2 Ru (×2)", "CH3CH(CH3)CH3*": "no bond to the slab"}, "along_the_path": {"before": {"eV_against_the_top_on_the_structures_mesh": -0.13, "parting_Ru1–C2_Å": 2.17, "forming_C2–H18_Å": 2.08, "bonded": "Ru to 1 Al and 1 Ru; Cl to 1 Ru (×3); H to 1 Ru"}, "top": {"eV_against_the_top_on_the_structures_mesh": 0.0, "parting_Ru1–C2_Å": 2.25, "forming_C2–H18_Å": 1.52, "bonded": "Ru to 1 Al and 1 Ru; Cl to 1 Ru (×3); H to 1 Ru"}, "after": {"eV_against_the_top_on_the_structures_mesh": -0.33, "parting_Ru1–C2_Å": 3.26, "forming_C2–H18_Å": 1.12, "bonded": "Ru to 1 Al and 2 Ru; Cl to 1 Ru (×3)"}}, "at_the_top": {"bonds_to_the_slab_Å": {"Ru1–Al(s)": [2.37], "Ru1–Ru(s)": [3.07], "Cl15–Ru(s)": [2.39], "Cl16–Ru(s)": [2.39], "Cl17–Ru(s)": [2.43], "H18–Ru(s)": [1.96]}, "own_bonds_Å": {"Ru1–C2": 2.25, "C2–C5": 1.53, "C5–C7": 1.53, "C5–C11": 1.53, "Ru1–Cl15": 2.38, "Ru1–Cl16": 2.39, "Ru1–Cl17": 2.43, "Ru1–H18": 1.75}, "bader_charge_e": -1.25, "bader_charges_e": {"Ru1": 0.24, "C2": -0.13, "C5": 0.08, "C7": 0.03, "C11": 0.0, "Cl15": -0.45, "Cl16": -0.46, "Cl17": -0.49}, "work_function_eV": {"clean": 4.91, "with_it": 4.62}, "d_band_centre_of_the_bonded_atoms_when_clean_eV": -0.83, "largest_move_of_a_slab_atom_Å": 0.27, "wavenumbers_cm-1": "567i 34 42 50 81 83 120 135 141 162 172 201 213 224 229 235 251 269 287 294 342 371 399 507 656 787 811 861 930 940 1023 1069 1136 1143 1170 1280 1286 1300 1357 1378 1388 1422 1444 1446 1467 2600 2902 2909 2934 2953 2985 3000 3010 3020", "structure_Å": "Ru1 0.00 0.00 2.08; C2 -1.82 -0.50 3.31; H3 -2.60 0.27 3.32; H4 -1.12 -0.27 4.13; C5 -2.37 -1.93 3.46; H6 -1.79 -2.61 2.81; C7 -2.19 -2.41 4.90; H8 -2.57 -3.44 5.02; H9 -2.74 -1.76 5.61; H10 -1.13 -2.40 5.18; C11 -3.84 -2.04 3.05; H12 -4.21 -3.07 3.12; H13 -3.98 -1.67 1.99; H14 -4.49 -1.38 3.65; Cl15 -0.52 2.27 2.56; Cl16 0.78 -2.21 2.51; Cl17 2.33 0.61 2.40; H18 -1.68 -0.38 1.80; Al(s) 0.31 0.13 -0.27; Ru(s) -2.26 0.14 0.00; Ru(s) -0.57 2.54 0.19; Ru(s) 1.09 -2.32 0.14; Ru(s) 2.90 0.21 0.07"}}, "run_times": ["a search for a fragment's poses with the learned potential PET-MAD (81 atoms): 617 s on 16 vCPUs (AMD EPYC).", "a search for a step's saddles with the learned potential PET-MAD (82 atoms): 1,342 s on 16 vCPUs (AMD EPYC).", "rev-vdW-DF2 search for a saddle and its ends in our DFT code, with the learned potential PET-MAD choosing the steps, 2 runs (82 atoms): 482 to 867 s each on 16 vCPUs (AMD EPYC).", "rev-vdW-DF2 relaxation of a slab in our DFT code (64 atoms): 22 s on 16 vCPUs (AMD EPYC).", "rev-vdW-DF2 single point on a slab in our DFT code, with a search for lower electronic states, 3 runs (64 to 82 atoms): 15 to 615 s each on 16 vCPUs (AMD EPYC, Intel Xeon).", "r²SCAN+rVV10 single point on a slab in our DFT code, with a search for lower electronic states, 2 runs (64 to 82 atoms): 107 to 202 s each on 16 vCPUs (AMD EPYC, Intel Xeon).", "optB88-vdW single point on a slab in our DFT code, with a search for lower electronic states, 2 runs (64 to 82 atoms): 29 to 32 s each on 16 vCPUs (AMD EPYC).", "RPBE single point on a slab in our DFT code, with a search for lower electronic states, 2 runs (64 to 82 atoms): 24 to 26 s each on 16 vCPUs (AMD EPYC).", "searches for saddles and their ends with a learned potential, and not DFT (82 atoms): 22 s on one shared H100.", "rev-vdW-DF2 force constants of an adsorbate by finite differences in our DFT code, 3 runs (82 atoms): 440 to 1,135 s each on 16 vCPUs (Intel Xeon)."]}